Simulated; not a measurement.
{"formula": "Sr2MnSnO6", "space_group": "P4/mmm", "property": "effective masses", "method": {"name": "r²SCAN+U without spin–orbit coupling or phonons, as the bare bands' conductivity masses, averaged over each edge's carriers at 300 K", "program": "The DFT code and BoltzTraP2 26.3.1", "known_error": "We have no test on magnets, whose masses depend strongly on the functional and the U."}, "notes": ["A carrier's mass is the harmonic mean over directions.", "The distance to the next band is the least at one k-point, among the states within 0.1 eV of the edge.", "The moments are held in their order, which a real crystal may have lost at 300 K. Another order, even of nearly the same energy, can halve or double a heavy mass.", "Values are capped at 50 mₑ. A heavier mass is only rough, and the interpolation's noise can make it far too light.", "These masses can depend strongly on the U, and with the same U two codes differed by a quarter in one of our tests. Real carriers in such a crystal may hop as small polarons, which are left out.", "The remaining notes are on the crystal's structure and ground state.", "In our tests on oxides, the gap in r²SCAN with a U missed measured ones by 0.5 eV on average, and was about as often too wide as too narrow.", "r²SCAN+U can choose the wrong magnetic order, or give one to a crystal that really has none."], "caution": "Some of these results are doubtful; see the notes after them.", "structure": {"cell": {"a": 3.942, "c": 7.879}, "sites": [["Sr", "2g", 0, 0, 0.2349], ["Mn", "1c", 0.5, 0.5, 0], ["Sn", "1d", 0.5, 0.5, 0.5], ["O", "2e", 0, 0.5, 0.5], ["O", "2f", 0, 0.5, 0], ["O", "2h", 0.5, 0.5, 0.2367]], "relaxed_in": "r²SCAN+U (U = 1.7 eV on Mn)", "starting_structure": "a calculated one from the Alexandria database"}, "values": {"electron_mass_mₑ": 0.41, "electron_masses_by_direction_mₑ": {"in the ab plane": 0.27, "along c": "over 50"}, "electron_density_of_states_mass_mₑ": 1.3, "effective_density_of_conduction_states_at_300_K_per_cm3": 3.5e+19, "distance_to_the_next_conduction_band_of_its_spin_eV": 0.72, "hole_mass_mₑ": 1.7, "hole_masses_by_direction_mₑ": {"in the ab plane": 2.4, "along c": 1.1}, "hole_density_of_states_mass_mₑ": 4.6, "effective_density_of_valence_states_at_300_K_per_cm3": 2.5e+20, "distance_to_the_next_valence_band_of_its_spin_eV": 0.0}, "ground_state": {"method": "r²SCAN+U", "program": "dft", "energy_above_hull_meV_per_atom": 62, "magnetic_order": "antiferromagnetic"}, "notes_on_the_results": {"notes": ["Electrons: 0.27 mₑ in the ab plane and over 35000 along c, with a harmonic mean of 0.41. Their density-of-states mass, with all bands and valleys, is 1.25 mₑ. At the edge's own wavevector, the next band of its spin lies 0.76 eV higher. Among the states within 0.1 eV of the edge, that vertical distance falls to about 0.72 eV.", "Two bands of one spin meet at the valence top, to within 5 meV.", "The gap of these bands, 0.62 eV, is well under HSE06's, 1.68, but HSE06 can overstate the gaps of such compounds, so either may be the nearer.", "The magnetic cell is twice as large as the crystal's primitive cell. That folds the bands, so the next band can be the same one, brought from another wavevector.", "The remaining notes are on the crystal's structure and ground state.", "Another structure of this formula, one from the Materials Project in space group Fm-3m, lies 20 meV per atom below the crystal."]}, "run_times": {"this_property": ["r²SCAN+U single point with band energies, 7 runs (20 atoms, 400 k-points, spin-polarised): from 19 s (bands at 1 k-point) to 62 s (bands at 251 k-points) on 16 vCPUs, summing to 4.8 min.", "BoltzTraP2, band interpolation and Boltzmann transport (20 atoms, 10 bands, 677 irreducible k-points): 15 s on 4 vCPUs (AMD EPYC).", "Together these used 77 vCPU-minutes."]}}